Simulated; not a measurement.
{"material": "amorphous Al₀.₉Zn₀.₁O₁.₂₄N₀.₁₄ on 4H-SiC", "family": "amorphous insulators on GaN and silicon carbide", "design": {"channel": "4H-SiC", "host": "Al", "guest": "Zn", "share": 0.1, "nitrogen": 0.1}, "what": "one cell of amorphous Al₀.₉Zn₀.₁O₁.₂₄N₀.₁₄", "formula": "Al47Zn5N7O65", "method": "Quenched from the melt with the learned potential PET-MAD, which also gave the vibrations, and relaxed with its cell in r²SCAN (our DFT code). The gap with vibrations is from one snapshot, so its difference from the gap at rest is noisy. A gap is at Γ. It passes over one filled level for every 20 anions, and up to as many empty ones that are spread over fewer than ten atoms. The optical permittivity is from r²SCAN in VASP.", "check_against_measurements": {"summary": "Barriers for holes were compared with 18 photoemission values from three groups, mostly of simple oxides on GaN. A change of insulator within one group's values was 0.63 eV off, against 1.03 eV for predicting no change, but among the metal oxides alone it was hardly better than predicting no change. Barriers for electrons failed the same check (1.6 eV off, no better than no change), and oxynitrides, the interface's own dipole and the other properties are unchecked.", "properties": {"barrier for holes": {"bar": "missed, with an error in a change of 0.63 eV, where 0.5 was allowed and predicting no change gives 1.03", "least_change_taken_as_resolved": "0.65 eV"}}, "failed": {"barrier for electrons": "an error in a change of 1.63 eV, against a bar of 0.50 and 1.60 for predicting no change"}}, "known_limit": "Against 12 measured cases on GaN and SiC, ten of this method's conduction edges were within about 0.8 eV, as often high as low. MgO's was about 3 eV too low, and that of an oxide of Al and Ti 1.5 eV too high. So a change in the barrier for electrons between insulators was no better than predicting none.", "caveats": ["By our own rule, a cell is partly crystallised if its cations' strongest Bragg peak is over half a perfect crystal's. Glassy ones have 0.15 to 0.4 of it, and some lie between.", "The hybrid's gaps of these glasses can miss those of real films by about 2 eV either way. Silica's is 9.9 eV against a measured 8.9 (Afanas'ev and Stesmans, 2000), and MgO's barriers on GaN are 2.3 eV for holes and 0.1 for electrons, against a measured 1.2 and 2.8 (Supardan and colleagues, 2019)."], "quench_ps": 13.8, "partly_crystallised": false, "gap_ev": {"r2scan": 3.77, "hse06": 4.784, "dielectric_dependent_pbe0": 6.54, "dielectric_dependent_pbe0_with_vibrations": 6.089}, "cations": {"Al": {"anions_around": 4.298, "median_bond_angstrom": 1.803}, "Zn": {"anions_around": 3.6, "median_bond_angstrom": 1.948}}, "largest_force_left_ev_angstrom": 0.034, "structure_from_learned_potential": {"lattice_angstrom": [[11.421, 0.0, 0.0], [0.0, 11.421, 0.0], [0.0, 0.0, 11.421]], "sites_fractional": [["O", 0.1434, 0.7778, 0.2993], ["Zn", 0.6923, 0.5851, 0.0658], ["N", 0.8462, 0.9562, 0.0949], ["Al", 0.5421, 0.6921, 0.8632], ["Al", 0.2762, 0.5354, 0.0508], ["Al", 0.3407, 0.5544, 0.4837], ["Al", 0.099, 0.649, 0.6067], ["O", 0.6532, 0.6024, 0.9061], ["O", 0.4095, 0.5182, 0.1171], ["O", 0.1698, 0.0576, 0.2842], ["Al", 0.7993, 0.235, 0.3401], ["Al", 0.6648, 0.3017, 0.701], ["Al", 0.8963, 0.8323, 0.8352], ["Al", 0.0375, 0.8857, 0.5849], ["O", 0.7552, 0.1735, 0.4755], ["O", 0.9236, 0.162, 0.7438], ["Al", 0.8862, 0.466, 0.6211], ["O", 0.7009, 0.3958, 0.0701], ["Al", 0.48, 0.8898, 0.3985], ["O", 0.0659, 0.3176, 0.1335], ["O", 0.6961, 0.1441, 0.2517], ["Al", 0.1278, 0.959, 0.817], ["Al", 0.5548, 0.1916, 0.2045], ["Zn", 0.3338, 0.3156, 0.8835], ["Al", 0.411, 0.4348, 0.2451], ["Al", 0.3126, 0.7305, 0.8661], ["Al", 0.7189, 0.8892, 0.0247], ["Al", 0.7262, 0.765, 0.3604], ["O", 0.7446, 0.7475, 0.0822], ["O", 0.7062, 0.2546, 0.8411], ["O", 0.5644, 0.2011, 0.6358], ["O", 0.065, 0.0903, 0.0898], ["Al", 0.374, 0.9343, 0.7835], ["O", 0.338, 0.3916, 0.7339], ["O", 0.0286, 0.5129, 0.9605], ["O", 0.7518, 0.7729, 0.5115], ["O", 0.4231, 0.7655, 0.1718], ["Al", 0.4801, 0.7289, 0.6288], ["O", 0.418, 0.8093, 0.5156], ["N", 0.5196, 0.9964, 0.8229], ["N", 0.8277, 0.5937, 0.713], ["O", 0.4357, 0.1934, 0.8713], ["Al", 0.4958, 0.6607, 0.2515], ["Al", 0.0608, 0.6575, 0.9985], ["Al", 0.0857, 0.6542, 0.2438], ["Al", 0.6702, 0.4217, 0.2206], ["O", 0.617, 0.5687, 0.2169], ["Al", 0.084, 0.3711, 0.9894], ["O", 0.2634, 0.4239, 0.505], ["O", 0.989, 0.9458, 0.8914], ["O", 0.8284, 0.6689, 0.2905], ["O", 0.1369, 0.789, 0.6806], ["O", 0.5861, 0.1798, 0.0505], ["O", 0.3597, 0.7853, 0.717], ["O", 0.0355, 0.2976, 0.8648], ["Al", 0.4456, 0.8707, 0.0699], ["O", 0.2183, 0.6583, 0.9653], ["Al", 0.192, 0.9099, 0.3417], ["Al", 0.8726, 0.273, 0.8421], ["Al", 0.7085, 0.2592, 0.9972], ["O", 0.5976, 0.4404, 0.7358], ["O", 0.3472, 0.9365, 0.3345], ["O", 0.5892, 0.7658, 0.7305], ["O", 0.4537, 0.5797, 0.5937], ["O", 0.1798, 0.9165, 0.4986], ["O", 0.2375, 0.4012, 0.9818], ["Al", 0.5002, 0.0757, 0.9672], ["O", 0.7486, 0.8753, 0.8717], ["O", 0.9119, 0.138, 0.279], ["O", 0.4196, 0.602, 0.8279], ["O", 0.9298, 0.9765, 0.5112], ["O", 0.4143, 0.5603, 0.3473], ["O", 0.8572, 0.5467, 0.4948], ["Al", 0.939, 0.0532, 0.0074], ["O", 0.8535, 0.1879, 0.9838], ["O", 0.8027, 0.341, 0.645], ["O", 0.2758, 0.3709, 0.2807], ["Al", 0.8719, 0.5234, 0.3451], ["Al", 0.644, 0.9205, 0.7611], ["O", 0.3713, 0.0056, 0.0351], ["O", 0.0964, 0.0143, 0.6749], ["Al", 0.8077, 0.9061, 0.5705], ["O", 0.0253, 0.527, 0.3132], ["O", 0.4453, 0.7844, 0.9382], ["N", 0.7024, 0.9968, 0.6364], ["O", 0.9968, 0.7163, 0.1276], ["Zn", 0.2169, 0.063, 0.0293], ["Al", 0.2275, 0.3039, 0.4176], ["Al", 0.8623, 0.7908, 0.175], ["O", 0.7953, 0.887, 0.2971], ["Al", 0.0583, 0.1716, 0.2302], ["Al", 0.2204, 0.0936, 0.5913], ["Al", 0.0761, 0.1796, 0.7663], ["Al", 0.4496, 0.4903, 0.7235], ["O", 0.2368, 0.6594, 0.532], ["N", 0.7954, 0.3893, 0.3094], ["O", 0.2492, 0.88, 0.8705], ["Al", 0.8066, 0.0294, 0.2331], ["Al", 0.9533, 0.5487, 0.8209], ["O", 0.5384, 0.3425, 0.2514], ["O", 0.283, 0.1645, 0.457], ["Al", 0.2676, 0.8108, 0.5813], ["O", 0.8942, 0.8361, 0.6826], ["N", 0.344, 0.0394, 0.6702], ["O", 0.5809, 0.9456, 0.0544], ["Zn", 0.1803, 0.4016, 0.6631], ["O", 0.5497, 0.0189, 0.4305], ["Al", 0.857, 0.6819, 0.582], ["Al", 0.6319, 0.0944, 0.5316], ["O", 0.1676, 0.5491, 0.1603], ["O", 0.0904, 0.2857, 0.3476], ["Zn", 0.8661, 0.1228, 0.5958], ["Al", 0.7235, 0.515, 0.8011], ["O", 0.9713, 0.7042, 0.8804], ["O", 0.1537, 0.2297, 0.6422], ["Al", 0.1182, 0.4123, 0.2455], ["Al", 0.4634, 0.1261, 0.7321], ["Al", 0.322, 0.0893, 0.3249], ["O", 0.9961, 0.7304, 0.525], ["N", 0.0458, 0.5105, 0.6791], ["O", 0.8431, 0.4317, 0.8619], ["O", 0.4152, 0.1485, 0.2288], ["O", 0.5726, 0.77, 0.3452], ["O", 0.1652, 0.1014, 0.8686]]}, "structure_after_r2scan": {"lattice_angstrom": [[11.445, 0.074, 0.214], [0.074, 11.048, -0.044], [0.214, -0.044, 11.812]], "sites_fractional": [["O", 0.1395, 0.7747, 0.3036], ["Zn", 0.6869, 0.5786, 0.0612], ["N", 0.8431, 0.9519, 0.0898], ["Al", 0.5375, 0.6847, 0.8634], ["Al", 0.2733, 0.5281, 0.0484], ["Al", 0.3435, 0.56, 0.4844], ["Al", 0.107, 0.6562, 0.6166], ["O", 0.6522, 0.6007, 0.9065], ["O", 0.4045, 0.5083, 0.109], ["O", 0.1704, 0.052, 0.2843], ["Al", 0.794, 0.233, 0.3384], ["Al", 0.6689, 0.2987, 0.7062], ["Al", 0.8943, 0.8337, 0.8301], ["Al", 0.038, 0.8967, 0.5892], ["O", 0.7541, 0.1716, 0.4715], ["O", 0.9227, 0.1675, 0.74], ["Al", 0.8931, 0.4651, 0.623], ["O", 0.7052, 0.3951, 0.0749], ["Al", 0.4816, 0.8968, 0.4103], ["O", 0.067, 0.3116, 0.1345], ["O", 0.6936, 0.1463, 0.2461], ["Al", 0.1273, 0.9463, 0.8078], ["Al", 0.5525, 0.1905, 0.1996], ["Zn", 0.3245, 0.3134, 0.8745], ["Al", 0.4088, 0.4412, 0.2406], ["Al", 0.3118, 0.7234, 0.8696], ["Al", 0.7196, 0.8835, 0.0196], ["Al", 0.7321, 0.7713, 0.3665], ["O", 0.7475, 0.7402, 0.0796], ["O", 0.7069, 0.2549, 0.8437], ["O", 0.5634, 0.2063, 0.6408], ["O", 0.0641, 0.0799, 0.0889], ["Al", 0.3705, 0.9334, 0.7898], ["O", 0.3428, 0.3801, 0.725], ["O", 0.0194, 0.5088, 0.9613], ["O", 0.7652, 0.7794, 0.5099], ["O", 0.433, 0.773, 0.1776], ["Al", 0.4815, 0.7258, 0.634], ["O", 0.4267, 0.8158, 0.5282], ["N", 0.5144, 0.9925, 0.8221], ["N", 0.8324, 0.5984, 0.7105], ["O", 0.4382, 0.1968, 0.868], ["Al", 0.5029, 0.673, 0.2618], ["Al", 0.0553, 0.6568, 0.996], ["Al", 0.0818, 0.6547, 0.2386], ["Al", 0.6694, 0.4231, 0.2226], ["O", 0.6127, 0.5721, 0.214], ["Al", 0.0784, 0.3643, 0.9924], ["O", 0.2603, 0.429, 0.501], ["O", 0.9869, 0.9466, 0.8863], ["O", 0.8276, 0.6677, 0.2926], ["O", 0.1373, 0.8047, 0.692], ["O", 0.581, 0.1812, 0.048], ["O", 0.3598, 0.7809, 0.7236], ["O", 0.0333, 0.2887, 0.8716], ["Al", 0.4457, 0.8697, 0.0681], ["O", 0.2132, 0.6518, 0.9639], ["Al", 0.1922, 0.9055, 0.3509], ["Al", 0.8744, 0.2693, 0.8481], ["Al", 0.7049, 0.2589, 0.9959], ["O", 0.6028, 0.444, 0.7346], ["O", 0.3472, 0.9315, 0.3487], ["O", 0.5885, 0.757, 0.733], ["O", 0.4555, 0.5739, 0.5916], ["O", 0.1811, 0.9235, 0.5047], ["O", 0.2303, 0.3949, 0.9784], ["Al", 0.4978, 0.077, 0.9626], ["O", 0.7464, 0.8728, 0.869], ["O", 0.9097, 0.1359, 0.2732], ["O", 0.418, 0.5923, 0.8253], ["O", 0.9332, 0.9904, 0.5182], ["O", 0.4126, 0.5681, 0.3462], ["O", 0.8719, 0.5449, 0.4974], ["Al", 0.9408, 0.0488, 0.0068], ["O", 0.8502, 0.1848, 0.9827], ["O", 0.8036, 0.3379, 0.6372], ["O", 0.2746, 0.374, 0.2806], ["Al", 0.8722, 0.5218, 0.3496], ["Al", 0.6425, 0.9162, 0.7615], ["O", 0.3696, 0.0065, 0.0316], ["O", 0.0947, 0.0225, 0.6776], ["Al", 0.811, 0.917, 0.5746], ["O", 0.0232, 0.5252, 0.3086], ["O", 0.4392, 0.7746, 0.9439], ["N", 0.6946, 0.9987, 0.6392], ["O", 0.9971, 0.7185, 0.126], ["Zn", 0.2127, 0.0528, 0.0148], ["Al", 0.2232, 0.3085, 0.4131], ["Al", 0.8572, 0.7882, 0.1719], ["O", 0.7956, 0.8903, 0.2921], ["Al", 0.0591, 0.1643, 0.2278], ["Al", 0.2236, 0.096, 0.5894], ["Al", 0.0757, 0.1737, 0.7639], ["Al", 0.4528, 0.4827, 0.7176], ["O", 0.2453, 0.6715, 0.5443], ["N", 0.7882, 0.3921, 0.3126], ["O", 0.2467, 0.8766, 0.8761], ["Al", 0.805, 0.0307, 0.2231], ["Al", 0.9553, 0.5479, 0.8203], ["O", 0.5353, 0.3443, 0.2487], ["O", 0.2791, 0.1655, 0.4542], ["Al", 0.2766, 0.8291, 0.5935], ["O", 0.8949, 0.8448, 0.6826], ["N", 0.3421, 0.0312, 0.6695], ["O", 0.5802, 0.9431, 0.043], ["Zn", 0.1876, 0.4044, 0.6605], ["O", 0.5476, 0.0301, 0.4365], ["Al", 0.8661, 0.686, 0.5816], ["Al", 0.6309, 0.0983, 0.5352], ["O", 0.1649, 0.5456, 0.1562], ["O", 0.0899, 0.283, 0.3439], ["Zn", 0.8683, 0.1487, 0.5916], ["Al", 0.7259, 0.5204, 0.7972], ["O", 0.9709, 0.7048, 0.8789], ["O", 0.1546, 0.2334, 0.6447], ["Al", 0.1186, 0.409, 0.2422], ["Al", 0.4616, 0.1245, 0.7316], ["Al", 0.3196, 0.0871, 0.324], ["O", 0.008, 0.7366, 0.5346], ["N", 0.0506, 0.5129, 0.6828], ["O", 0.8437, 0.4318, 0.8531], ["O", 0.4176, 0.1382, 0.229], ["O", 0.5779, 0.7758, 0.3552], ["O", 0.1663, 0.0949, 0.8623]]}, "run_times": ["r²SCAN and HSE06 on the channel's crystal in our DFT code (8 atoms): 8 s on 16 vCPUs (Intel Xeon).", "melt, quench and vibrations of the glass with PET-MAD, 6 runs (124 atoms): 5,205 to 5,623 s each on 4 vCPUs (AMD EPYC).", "r²SCAN relaxation of the glass in our DFT code, 6 runs (124 atoms): 163 to 398 s each on 16 vCPUs (Intel Xeon).", "levels of the glass in our DFT code, once with HSE06 and twice with dielectric-dependent PBE0, 6 runs (124 atoms): 211 to 761 s each on 16 vCPUs (Intel Xeon).", "melt and quench of the insulator on the channel with PET-MAD, 10 runs (296 atoms): 1,237 to 4,308 s each on 16 vCPUs (AMD EPYC).", "r²SCAN relaxation of the stack in our DFT code, 10 runs (392 atoms): 179 to 520 s each on 16 vCPUs (Intel Xeon)."]}